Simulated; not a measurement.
{"formula": "Sr3CuIrO6", "space_group": "C2/c", "property": "dielectric response", "method": {"name": "r²SCAN finite displacements for the vibrations and the Born charges, by forces and Berry phases, and HSE06 perturbation theory for the electronic permittivity, at 0 K, in its magnetic order and averaged over that order's domains", "program": "dft", "known_error": "In our tests of this method on magnetic insulators in which HSE06 gave a value, most of them with a U, the electronic permittivity was typically 5% from the measured one (12 crystals, whose mean errors reached 10%), and the static one typically 7% (15, many measured at room temperature, whose mean errors reached 21%), but no tested crystal had a moment on a 4d or 5d metal."}, "notes": ["Perturbation theory here doesn't take r²SCAN with spin, so the electronic permittivity is HSE06's, on the same structure.", "The indices and the reflectance, at normal incidence, hold well below the gap and above the vibrations, and the polarisability is by Clausius and Mossotti's relation. A single permittivity is a mean over directions, and the single index and the reflectance follow from the mean electronic permittivity. The principal indices are listed lowest first, and the birefringence is their spread.", "Tensors have x along a and y in the plane of a and b, and a Born tensor is that of the atom at its site's listed position, with a row for each direction of the field. An element's sites are numbered in the structure's order.", "The listed frequencies are harmonic, at Γ and transverse, with each degenerate set given once. Stability away from Γ wasn't calculated.", "The values leave out spin–orbit coupling.", "The remaining notes are on the crystal's structure and ground state.", "The magnetic orders were compared without spin–orbit coupling, which is strong on Ir, and can change which is lowest.", "r²SCAN can choose the wrong magnetic order, or give one to a crystal that really has none."], "caution": "Some of these results are doubtful; see the notes after them.", "values": {"static_permittivity": 12.0, "electronic_permittivity": 4.35, "ionic_permittivity": 7.65, "refractive_index": 2.09, "principal_refractive_indices": [1.982, 2.057, 2.213], "birefringence": 0.23, "reflectance_below_the_gap": 0.124, "electronic_polarisability_Å3_per_formula_unit": 19.1, "static_permittivity_tensor": [[11.8, 0, 0.4], [0, 13.1, 0], [0.4, 0, 11.0]], "electronic_permittivity_tensor": [[4.56, 0, 0.46], [0, 4.23, 0], [0.46, 0, 4.26]], "born_charges_e": [{"site": "Sr1", "mean": 2.81, "tensor": [[3.12, 0, -0.29], [0, 2.76, 0], [-0.38, 0, 2.55]]}, {"site": "Sr2", "mean": 2.62, "tensor": [[2.19, -0.03, -0.27], [0.22, 2.81, 0.36], [-0.22, 0.17, 2.86]]}, {"site": "Cu", "mean": 1.47, "tensor": [[2.23, 0, 0.62], [0, 0.42, 0], [0.7, 0, 1.76]]}, {"site": "Ir", "mean": 3.08, "tensor": [[3.45, -0.12, 0.75], [0.18, 3.65, 0.09], [1.06, -0.05, 2.13]]}, {"site": "O1", "mean": -2.05, "tensor": [[-2.6, 0.64, 0.07], [0.49, -1.64, -0.35], [0.05, -0.17, -1.92]]}, {"site": "O2", "mean": -2.27, "tensor": [[-2.08, -0.53, -0.27], [-0.67, -3.1, -0.34], [-0.29, -0.36, -1.64]]}, {"site": "O3", "mean": -1.98, "tensor": [[-1.92, 0.33, -0.07], [-0.11, -1.49, 0.5], [-0.23, 0.51, -2.53]]}], "infrared_active_frequencies_cm-1": [105, 105, 112, 119, 126, 135, 137, 149, 160, 170, 174, 188, 195, 199, 256, 274, 286, 320, 329, 348, 348, 366, 377, 391, 407, 456, 483, 493, 493, 518, 524, 550, 550], "permittivity_that_each_adds": [0.35, 0.0, 0.17, 0.09, 0.02, 0.04, 0.4, 1.48, 0.02, 0.31, 1.1, 0.05, 0.02, 0.24, 0.13, 0.08, 0.0, 0.31, 0.49, 0.09, 0.02, 0.01, 0.2, 0.1, 0.3, 0.41, 0.07, 0.38, 0.13, 0.13, 0.22, 0.21, 0.07], "other_optical_frequencies_cm-1": [103, 114, 116, 119, 130, 132, 144, 152, 172, 177, 182, 186, 211, 221, 237, 265, 283, 325, 336, 354, 375, 381, 432, 442, 457, 520, 563, 573, 599, 630], "highest_polar_longitudinal_frequency_cm-1": 631}, "structure": {"cell": {"a": 9.299, "b": 9.75, "c": 6.697, "beta": 91.29}, "sites": [["Sr", "4e", 0, 0.1033, 0.25], ["Sr", "8f", 0.1858, 0.4239, 0.3762], ["Cu", "4e", 0, 0.6875, 0.25], ["Ir", "4c", 0.25, 0.25, 0], ["O", "8f", 0.057, 0.3412, 0.0353], ["O", "8f", 0.1463, 0.0757, 0.9298], ["O", "8f", 0.2109, 0.3178, 0.7159]], "relaxed_in": "r²SCAN", "starting_structure": "a measured one from the Crystallography Open Database"}, "ground_state": {"method": "r²SCAN", "program": "dft", "energy_above_hull_meV_per_atom": 0, "magnetic_order": "antiferromagnetic"}, "notes_on_the_results": {"notes": ["Of the 7.65 that the ions add to the mean permittivity, 1.48 comes from the vibration at 149 cm⁻¹ (kinetic energy 62% Sr, 24% Ir and 11% O) and 1.10 from that at 174 cm⁻¹ (51% Sr and 43% Ir). The lowest vibration that adds 0.1 or more is at 105 cm⁻¹ (76% Sr and 15% Ir), and adds 0.35. The polar vibrations' mean frequency, weighted by what each adds and taken over inverse squares, is 186 cm⁻¹.", "The lowest optical vibration's kinetic energy is 69% Sr, 20% Cu and 10% O, and the highest one's 100% O.", "Where the gap without exact exchange is narrow or closed, as it is here, HSE06's electronic permittivity can be far off.", "Whether it has a gap depends on its magnetic state, since it is a metal in at least one other that was tried.", "The structure's symmetry forbids piezoelectricity.", "For comparison, the crystal was relaxed again and calculated wholly in PBEsol, with a U of 7 eV on Cu and 2.5 eV on Ir. Its volume there is 1.9% smaller. Its gap on the k-mesh is then 0.51 eV. That gives a mean electronic permittivity of 6.37 and a static one of 14.4, with the lowest vibration at 102 cm⁻¹. That relaxation, and any run in PBEsol with phonons or Berry phases, count in this record's times, but not in its values.", "The remaining notes are on the crystal's structure and ground state.", "Without a U, the gap in r²SCAN of a compound with moments on an open d shell can be several times too narrow."]}, "run_times": {"this_property": ["r²SCAN finite-difference Γ-point phonons with their ground state (22 atoms, 128 k-points, spin-polarised): 2.8 h on 16 vCPUs (AMD EPYC).", "r²SCAN single point with Berry-phase polarisation, 67 runs (22 atoms, 6×6×6 k-mesh, spin-polarised): 5.8 to 12 min each on 16 vCPUs (AMD EPYC), summing to 8.7 h.", "HSE06 single point (22 atoms, 30 k-points, spin-polarised): 2.2 min on 16 vCPUs (AMD EPYC).", "HSE06 DFPT permittivity and Born charges with their ground state (22 atoms, 30 k-points, spin-polarised): 79 min on 32 vCPUs (AMD EPYC).", "PBEsol+U single point, 4 runs (22 atoms, spin-polarised): from 19 s (16 k-points, light settings) to 52 s (32 k-points) on 4 vCPUs (AMD EPYC), summing to 2.3 min.", "PBEsol+U single point (22 atoms, 128 k-points, spin-polarised): 64 s on 16 vCPUs (AMD EPYC).", "PBEsol+U search for the lowest filling of the orbitals, 2 runs (22 atoms, 12 k-points, spin-polarised, light settings): 22 s to 1.7 min each on 4 vCPUs (AMD EPYC).", "PBEsol+U relaxation (22 atoms, 75 k-points, spin-polarised, 6 steps): 59 s on 16 vCPUs (AMD EPYC).", "PBEsol+U single point with band energies, 2 runs (22 atoms, 128 k-points, spin-polarised): 64 s (bands at 24 k-points) and 1.7 min (bands at 196 k-points) on 16 vCPUs (AMD EPYC).", "PBEsol+U DFPT Γ-point phonons, permittivity and Born charges with their ground state (22 atoms, 128 k-points, 128-point k-mesh for the field's response in a reduced basis, spin-polarised): 2.3 h on 32 vCPUs (AMD EPYC).", "Together these used 304 vCPU-hours."]}}